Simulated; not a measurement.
{"formula": "Cs2NaTbCl6", "space_group": "Fm-3m", "property": "band gap", "method": {"name": "HSE06, without phonons or spin–orbit coupling", "program": "our DFT code"}, "notes": ["Real 4f levels can lie within the gap, and absorb light below it.", "The remaining notes are on the crystal's structure and ground state.", "Tb is calculated as trivalent, with its 4f electrons held in the core, so their moment and levels are left out. Its PAW file is pslibrary's, regenerated with an added f projector that was set by agreement with VASP."], "structure": {"cell": {"a": 10.658}, "sites": [["Cs", "8c", 0.25, 0.25, 0.25], ["Na", "4a", 0, 0, 0], ["Tb", "4b", 0.5, 0.5, 0.5], ["Cl", "24e", 0.2535, 0, 0]], "relaxed_in": "r²SCAN+rVV10", "starting_structure": "a calculated one from the Materials Project"}, "values": {"band_gap_eV": 6.55, "gap_type": "direct", "valence_top_at": "Γ", "conduction_bottom_at": "Γ", "least_direct_gap_eV": 6.55}, "measured": ["Measured on Cs2NaTbCl6 (Fm-3m): optical gap 5.08 eV (nanostructure, UV-vis absorption)."], "ground_state": {"method": "r²SCAN+rVV10", "program": "our DFT code", "energy_above_hull_meV_per_atom": 0, "band_gap_eV": 5.66, "magnetic_order_without_4f_moments": "none"}, "notes_on_the_results": {"on_the_method": {"known_error": "In our tests on 19 halides to which it gave over 6 eV, HSE06 was 2 eV narrower than the measured gap on average."}}, "run_times": {"this_property": ["Our DFT code, HSE06 single point with band energies (10 atoms, 16 k-points, bands at 2 k-points): 26 s on 16 vCPUs (AMD EPYC)."]}}